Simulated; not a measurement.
{"formula": "Mg4Rh2Cu", "space_group": "R-3m", "property": "optical response and colour of a metal", "method": {"name": "r²SCAN", "program": "dft", "known_error": "In our tests on 21 metals, its reflectance near 633 nm missed the measured one by 4 percentage points in the median, but by 19 to 28 in copper, TiN and AuAl₂, and in an earlier test by 38 in VN."}, "notes": ["The spectrum is that of independent particles, without local fields or spin–orbit coupling. The free electrons' damping isn't calculated, but taken as 0.1 eV. The transitions between bands are smeared by 0.1 eV, and their lifetimes, which would smooth peaks and dips, are left out.", "A reflectance is a flat surface's at normal incidence, and the colour is that of its mirror reflection in daylight. They and ε are means over polarisations. The film is free-standing and has that mean ε, and the sunlight is AM1.5G. The sphere is far smaller than the wavelength, and a value for a range is a mean over photon energy.", "The lowest plasmon is taken as the first energy at which ε₁ rises through zero with an ε₂ under 2, or under 5 if that zero is sharp. The strongest peak of energy loss can lie far higher. Over 8 eV ε₁ often grazes zero, so the plasmon can be many eV wide, and another zero could have counted. Its energy hasn't been tested against measurement."], "structure": {"cell": {"a": 4.417, "c": 20.676}, "sites": [["Mg", "6c", 0, 0, 0.1308], ["Mg", "6c", 0, 0, 0.3874], ["Rh", "6c", 0, 0, 0.2614], ["Cu", "3a", 0, 0, 0]], "relaxed_in": "r²SCAN", "starting_structure": "a calculated one from the Alexandria database"}, "values": {"unscreened_plasma_energy_of_free_electrons_eV": 5.0, "least_unscreened_plasma_energy_over_polarisations_eV": 4.59, "polarisation_of_plasmon_and_onset": "across c", "lowest_plasmon_eV": 12.57, "interband_onset_eV": null, "reflectance_percent": {"450 nm": 58, "550 nm": 63, "633 nm": 66, "650 nm": 66}, "permittivity_at_633_nm": {"ε1": -11, "ε2": 16}, "interband_ε2": {"0.5 eV": 59, "0.75 eV": 64, "1 eV": 31, "1.25 eV": 28, "1.5 eV": 23, "2 eV": 15, "3 eV": 7.5, "5 eV": 3.4}, "plasmonic_quality_−ε1/ε2_at_633_nm": 0.68, "colour_CIELAB": {"L*": 84, "a*": -1, "b*": 5, "C*": 6}, "sunlight_absorbed_by_an_opaque_piece_percent": 32, "daylight_through_a_10_nm_film_percent": 30, "width_of_hyperbolic_range_eV": 0.0, "absorption_of_a_small_sphere_in_water_um2_per_um3": {"400 to 700 nm": 24, "700 to 1350 nm": 4.5}, "mean_interband_ε2_from_800_to_2500_nm": 40}, "ground_state": {"method": "r²SCAN", "program": "dft", "energy_above_hull_meV_per_atom": 93, "magnetic_order": "none"}, "notes_on_the_results": {"notes": ["The free electrons' plasma energy is 5.00 eV (5.2 across c and 4.6 along c). The plasmon is given for light polarised across c, where the crystal conducts best. That polarisation's ε₁ first rises through zero at 6.50 eV, but with an ε₂ of 2.3 that is too damped to count as a plasmon. With such a loss a zero counts only if its width is under a fifth of its energy, and this one's width is 2.79 eV. The lowest zero that is sharp, or has little loss, is the plasmon at 12.57 eV.", "For light polarised across c, the ε₂ of the transitions between bands is already over 1 at 0.3 eV, the lowest energy that is looked at, so no onset is given. A clear window, in which it stays under 1 just above the plasmon, is looked for only where the plasmon lies under 5 eV.", "The absorption of a small sphere of it in water has no strong, clear peak between 0.5 and 5 eV, but rises to 141 μm² per μm³ by 5 eV. The sphere's plasmon needs ε₁ near −3.5 and a small ε₂.", "From 6.50 eV to 6.92 eV, ε₁ is negative for one polarisation and positive for another, and that is the widest of several such stretches. But to count as hyperbolic it has to be larger in size than ε₂ in both, and no such range is 0.05 eV wide. Within that stretch it comes nearest at 6.75 eV, where ε is 0.23 + 2.4i across c and −0.23 + 2.4i along c."]}, "run_times": {"this_property": ["r²SCAN single point with independent-particle optics (7 atoms, 500 k-points, 94 bands, k·p interpolation between the k-points): 45 s on 4 vCPUs (AMD EPYC)."]}}